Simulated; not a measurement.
{"title": "Diffusion of W through Ni₂Al₃, by Ni vacancies", "series": ["Guests in Ni₂Al₃, on the Ni site", "W in intermetallic compounds, on a host atom's site"], "method": "Plane-wave PAW DFT in our DFT code, in a neutral periodic cell of the ideal crystal, of fixed size, at 0 K, with no zero-point energy or spin–orbit coupling. The learned potential PET-MAD-S 1.6 proposed starting structures, and gives none of the values. r²SCAN relaxed them with quicker settings: a 2×2×2 k-mesh, a smearing of 0.2 eV, coarser grids, larger cores for a host's late metals, and plane waves that fade out around 390 eV. r²SCAN's energies are single points at those structures, on a 6×6×6 mesh (interpolated from a coarser one) with that cutoff at 510 eV and a search for lower electronic and magnetic states, and are extrapolated from a smearing of 0.1 eV to none. PBEsol, RPBE and optB86b-vdW gave single points on the coarse mesh, with spin only where r²SCAN has moments and with those structures stretched to each one's own lattice, and take r²SCAN's correction for the mesh.", "search": "The potential found 28 forms and tried 76 paths between them. r²SCAN then made 18 relaxations, screened the saddles that could matter by single points, and made 6 climbing-image elastic bands, from bent starts. No saddle's vibrations were calculated. The search allows one vacancy, within 5.8 Å of the guest, and at most one host atom on a wrong site, so it leaves out clusters of vacancies. This is diffusion through the perfect lattice, while in a real film grain boundaries are often much faster.", "definitions": "The migration barrier is the highest saddle of the lowest path found on which the guest can travel without end, over the defect's lowest form. The pair has to travel as a whole, so the vacancy must also get round the guest, or leave it and come back. A binding energy is positive where the two attract. The activation energies are the highest saddle over the lone guest on its site, with and without the cost of making the vacancy, and hold at low temperature while few guests are paired. But where a vacancy costs less than the binding energy, most guests on these sites are paired in equilibrium, so the one with equilibrium vacancies counts from the pair, and equals the migration barrier. Clusters aren't allowed for. A guest that prefers another sort of site has to pay that difference too. A removed host atom goes to a reservoir at either of two limits. Each is where the host meets that pure element (face-centred cubic Ni; face-centred cubic Al) or, if that comes first, where the other element's vacancies cost nothing. Each method has its own limits, which are named as in r²SCAN. These are outer bounds, which ignore antisites, the host's other compounds and any that the guest would form. A relaxation volume is by how much the defect would swell the crystal at a fixed shape (which the bulk modulus also assumes), and directions are on the conventional cell's three axes.", "known_errors": "Against measurements, the main method's activation energies with equilibrium vacancies, taken at a pure element's chemical potential or midway between the two and not at these records' narrower limits, were 51% off on average (2.25 eV, and at worst 101% too high, for Mo in MoSi₂) for 10 cases in TiC, ZrC, NbC, NiAl, MoSi₂, TiSi₂, CoSi₂ and TiN, and 9 were too high. That misses our mark for the values. The other functionals erred alike. The cell's size and the search's limits explain a part. The rest, which wasn't tested, is probably that real samples are off stoichiometry, and diffuse by clusters of defects or along boundaries. So diffusion in a real film may be many decades faster. The barrier wasn't checked apart from the other terms. In tests, a final mesh 1.6 times as dense moved 9 barriers by 0.01 eV on average (0.4% of their size, and 0.03 eV at most), and 21 vacancies' formation energies by 0.03 eV on average (1.4% of their size, and 0.13 eV at most). Cells of twice the size moved 14 barriers by 0.09 eV on average (3.0% of their size, and 0.39 eV at most), and 12 vacancies' formation energies by 0.07 eV on average (2.3% of their size, and 0.29 eV at most). VASP in our DFT code's place moved 7 barriers by 0.01 eV on average (0.3% of their size, and 0.02 eV at most), and 4 vacancies' formation energies by 0.01 eV on average (0.3% of their size, and 0.02 eV at most). The search can miss a lower path or form. Of 53 routes that a test searched again, twice as hard and with other potentials, 4 ended with a saddle or a resting form over 0.1 eV lower, and 2 with one that much higher, by up to 23% of the barrier. Binding energies are less sure in proportion. The denser mesh moved 7 of them by 0.03 eV on average (9% of their size, and 0.06 eV at most), and the larger cells moved 10 by 0.04 eV (10%, and 0.14 eV at most).", "doubts": ["Some of these results are doubtful; see the notes after them."], "host": {"name": "Ni₂Al₃", "structure": "Ni₂Al₃ type", "space_group": "P-3m1 (164)", "r²SCAN lattice constants, Å": [4.005, 4.005, 4.869], "r²SCAN bulk modulus, GPa": 145, "supercell": "90 sites, at least 11.96 Å from their images", "formation energy, eV per atom": {"r²SCAN": -0.64, "PBEsol": -0.62, "RPBE": -0.6, "optB86b-vdW": -0.62}, "r²SCAN mean Bader charges, e": {"Ni": -2.75, "Al": 1.83}, "r²SCAN chemical potentials, in eV from the pure elements'": {"Ni-rich": {"Ni": 0.0, "Al": -1.06}, "Al-rich": {"Ni": -1.6, "Al": 0.0}}}, "values": {"migration barrier, eV": {"r²SCAN": 2.58, "PBEsol": 2.43, "RPBE": 2.22, "optB86b-vdW": 2.31}, "vacancy's formation energy, eV": {"against pure Ni": {"r²SCAN": 2.1, "PBEsol": 2.05, "RPBE": 1.93, "optB86b-vdW": 1.96}, "Ni-rich": {"r²SCAN": 2.1, "PBEsol": 2.05, "RPBE": 1.93, "optB86b-vdW": 1.96}, "Al-rich": {"r²SCAN": 0.5, "PBEsol": 0.5, "RPBE": 0.44, "optB86b-vdW": 0.42}}, "activation energy with equilibrium vacancies, eV": {"Ni-rich": {"PBEsol": 3.62, "RPBE": 3.41, "optB86b-vdW": 3.51}, "Al-rich": {"r²SCAN": 2.58, "PBEsol": 2.43, "RPBE": 2.22, "optB86b-vdW": 2.31}}, "r²SCAN binding energy of a pair 5.77 Å apart, partly with the quicker settings, eV": -0.01, "the path's highest hop that moves the guest": {"in which": "the guest moves 2.87 Å", "its top over the lowest pair, eV": {"r²SCAN": 2.22, "PBEsol": 2.12, "RPBE": 2.05, "optB86b-vdW": 2.08}}, "directions": "That barrier is for travel within the (0 0 1) plane or any equivalent. A vacancy that goes further than 5.8 Å from the guest wasn't tried, and might open more directions at that barrier.", "migration barrier in all three dimensions (an upper bound), eV": {"r²SCAN": 3.23, "PBEsol": 3.15, "RPBE": 2.84, "optB86b-vdW": 2.95}}, "rates": {"about": "Each is log₁₀ of a rate in s⁻¹, as ν exp(−E/kT) with that functional's energy. ν is 5.2 THz, the frequency in a sine-shaped well of the limiting hop's r²SCAN height, length and mass. That leaves out the entropy and the number of equivalent hops, which can add two or more decades, and an error of 0.1 eV is 0.75 decades at 400 °C.", "one pair's passages over the highest saddle": {"100 °C": {"r²SCAN": -22.2, "PBEsol": -20.2, "RPBE": -17.3, "optB86b-vdW": -18.4}, "400 °C": {"r²SCAN": -6.6, "PBEsol": -5.5, "RPBE": -3.9, "optB86b-vdW": -4.6}, "800 °C": {"r²SCAN": 0.6, "PBEsol": 1.3, "RPBE": 2.3, "optB86b-vdW": 1.9}}}, "the lowest form, in r²SCAN": {"form": "The guest lies off the sites, 2.35 Å from the nearest. Empty sites: Ni (2.9 Å from the guest), Ni (3.8 Å from the guest).", "guest's nearest atoms' distances, Å": {"Al": [2.54, 2.56, 2.56, 2.56, 2.56, 2.58, 2.62, 2.64], "Ni": [2.79, 2.84, 2.84, 2.91, 2.91]}, "guest's Bader charge, e": -3.23, "guest's Bader volume, Å³": 30.2, "guest's moment, μB": 0.0, "relaxation volume, Å³": 7.1, "atoms around the guest (x y z from it, Å)": "Al 0.00 -2.40 -0.84; Al -2.10 -1.19 0.83; Al 2.10 -1.19 0.83; Al -2.14 1.25 -0.66; Al 2.14 1.25 -0.66; Al 0.00 2.44 0.84; Al 0.00 -0.11 -2.62; Al 0.00 -0.06 2.64; Ni 0.00 2.26 -1.64; Ni -2.03 -1.13 -1.64; Ni 2.03 -1.13 -1.64; Ni -1.97 1.15 1.80; Ni 1.97 1.15 1.80"}, "the highest saddle, in r²SCAN": {"on a hop in which": "an atom of Ni moves 2.8 Å", "that atom's nearest atoms' distances, Å": {"Al": [2.21, 2.24, 2.3, 2.37], "W": [2.83]}, "guest's nearest atoms' distances, Å": {"Al": [2.52, 2.55, 2.57, 2.58, 2.58, 2.61, 2.66, 2.67], "Ni": [2.77, 2.83, 2.86, 2.91, 2.93]}, "guest's Bader charge, e": -3.22, "guest's Bader volume, Å³": 30.6, "guest's moment, μB": 0.0, "relaxation volume, Å³": 11.8, "atoms around the guest (x y z from it, Å)": "Al 2.05 -1.20 0.82; Al 2.09 1.33 -0.62; Al -2.11 1.31 -0.65; Al -0.26 -2.55 -0.30; Al -2.17 -1.08 0.88; Al -0.01 2.46 0.88; Al -0.01 -0.04 2.66; Al -0.10 0.20 -2.66; Ni -1.95 -1.10 -1.62; Ni 0.90 -1.68 -2.09; Ni 0.00 2.36 -1.62; Ni 1.96 1.16 1.82; Ni -1.96 1.18 1.83"}, "path": {"about": "Energies here are r²SCAN's with the quicker settings, over form A, which is the lowest with the final ones. These hops can be repeated without end, and each round advances the guest by 2.0 Å along [1 0 0] on average.", "forms": {"A": {"energy, eV": 0.0, "form": "The guest lies off the sites, 2.35 Å from the nearest. Empty sites: Ni (2.9 Å from the guest), Ni (3.8 Å from the guest)."}, "B": {"energy, eV": 0.12, "form": "The guest lies off the sites, 2.42 Å from the nearest. Empty sites: Ni (2.9 Å from the guest), Ni (2.9 Å from the guest)."}, "C": {"energy, eV": 0.66, "form": "The guest is on a site of Ni, 0.04 Å from its centre. Empty site: Ni (4.1 Å from the guest)."}}, "hops": [{"from": "A", "to": "B", "in which": "an atom of Ni moves 2.8 Å", "top, eV": 2.55}, {"from": "B", "to": "C", "in which": "the guest moves 2.87 Å", "top, eV": 2.24}, {"from": "C", "to": "B", "in which": "the guest moves 2.87 Å", "top, eV": 2.24}, {"from": "B", "to": "A", "in which": "an atom of Ni moves 2.8 Å", "top, eV": 2.55}]}, "notes_on_the_results": {"doubts": ["A host atom's hop limits the path, and atoms can take wrong sites well under its top. Cycles with two host atoms on wrong sites weren't tried, so the barrier is an upper bound."]}, "run_times": ["r²SCAN relaxation of the perfect supercell, in our DFT code (90 atoms): 26 s on 16 vCPUs (AMD EPYC).", "r²SCAN single points at the full cutoff, on the fine mesh with a search for lower electronic states, and on the coarse mesh, in our DFT code, 7 runs (89 to 90 atoms): 24 to 40 s each on one H100.", "single points in PBEsol, RPBE, optB86b-vdW, in our DFT code, 4 runs (89 to 90 atoms): 9 to 55 s each on one H100.", "relaxations of a reference crystal or molecule in each functional, in our DFT code, 8 runs (1 to 5 atoms): 6 to 34 s each on 8 vCPUs (AMD EPYC, Intel Xeon).", "a search for forms and paths with the learned potential PET-MAD-S 1.6, which only proposes structures (89 atoms): 1,091 s on 8 vCPUs (AMD EPYC).", "a stretch of the search for the lowest path, which is many r²SCAN relaxations and elastic bands, in our DFT code (89 atoms): 233 s on one H100.", "a search for single sites' forms with the learned potential PET-MAD-S 1.6, which only proposes structures, 2 runs (89 to 90 atoms): 66 to 301 s each on 4 vCPUs (AMD EPYC, Intel Xeon).", "r²SCAN relaxations of one site, in our DFT code, 2 runs (89 to 90 atoms): 50 to 83 s each on 8 vCPUs (AMD EPYC, AMD EPYC 9755)."]}